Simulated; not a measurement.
{"material": "amorphous MgO on 3C-SiC", "family": "amorphous insulators on silicon, germanium and other cubic channels", "design": {"channel": "3C-SiC", "host": "Mg", "guest": null, "share": 0.4, "nitrogen": 0}, "what": "one periodic stack of amorphous MgO and 3C-SiC(001), with two interfaces", "formula": "Mg52C60O72Si70", "method": "A stack is periodic, with two abrupt interfaces on 3C-SiC(001), and has no native oxide, interlayer, hydrogen or fixed charge. Both of the channel's faces end in Si. The insulator has just enough extra anions to take the electrons of the faces' cut bonds. The insulator was melted and quenched between the faces by the learned potential PET-MAD, with every mass set to 25 u, under restraints that keep the channel whole, its back bonds free of anions, the anions apart and the film unpolarised. Then r²SCAN relaxed it for up to about eight steps at one k-point, with the channel's inner planes held, and lined up the two sides by the potentials at their atoms. The insulator's edges are medians over 6 cells of the glass alone, which PET-MAD quenched and r²SCAN relaxed. They are from PBE0 with 1/ε∞ of exact exchange, in one snapshot of PET-MAD's zero-point and 300 K vibrations. The channel's edges are HSE06's at r²SCAN's lattice, with the valence edge raised as spin–orbit coupling raises r²SCAN's. The code is our DFT code, but for the channel's lattice and spin–orbit shift and the glass's ε∞, which are VASP's.", "check_against_measurements": {"summary": "This method failed its check, against internal photoemission from one group on 12 channels and photoemission from seven groups on silicon. Between channels, a change in the insulator's conduction edge over the channel's valence edge was 0.68 eV off (root mean square), where 0.5 was allowed and predicting no change gives 0.70. A change of insulator was 0.69 eV off for electrons, against 0.64, and 0.87 for holes, against 0.92. Without silica, both were about twice as far off as predicting no change. Against internal photoemission, the conduction edges of insulators other than silica lay 0.5 eV too low on silicon, on average, and 0.5 eV too high on germanium. Barriers for holes were 0.7 eV too high on average, and Al₂O₃'s and HfO₂'s on silicon 0.9 to 2.3 eV too high. Nine of the alloy channels weren't compared, SiGe among them. The channel's gap, which the barrier for electrons subtracts, is unchecked, as are the density, the permittivity and the bonds.", "properties": {}}, "caveats": ["The potential feels no long-range field, and it sets where the ions near the interface end up, and so the interface's dipole. Melting eight pairs again in r²SCAN moved their mean barriers by up to 0.7 eV, and the standard errors leave that out.", "A stack has a gap if r²SCAN gives it over 0.3 eV at its one k-point. The others are averaged in, and the mean is unsound if they are the majority.", "By our own rule, a cell is partly crystallised if its cations' strongest Bragg peak is over half a perfect crystal's. Glassy ones have 0.15 to 0.4 of it, and some lie between.", "The hybrid's gaps of these glasses can miss those of real films by about 2 eV either way. Silica's is 9.9 eV against a measured 8.9 (Afanas'ev and Stesmans, 2000)."], "this_stack": {"electron_barrier_ev": 2.728, "hole_barrier_ev": 0.711, "r2scan_gap_at_one_k_point_ev": 1.681}, "mean_of_all_stacks": {"electron_barrier_ev": 2.566, "hole_barrier_ev": 0.873, "percent_with_a_gap": 100.0}, "partly_crystallised": false, "strongest_bragg_peak_of_the_cations": 0.384, "mean_atom_of_the_channel_faces": {"bonds_to_insulator_anions": 2.0, "bonds_to_insulator_cations": 0.0, "bonds_along_the_face": 0.0, "share_with_under_four_bonds": 0.0}, "largest_force_left_ev_angstrom": 0.718, "quench_ps": 14.1, "structure_from_learned_potential": {"lattice_angstrom": [[8.708, 4.354, 0.0], [-4.354, 8.708, 0.0], [0.0, 0.0, 30.649]], "sites_fractional": [["Si", 0.0117, 0.004, 0.4207], ["Si", 0.2882, 0.0933, 0.4205], ["Si", 0.1956, 0.3986, 0.4172], ["Si", 0.4684, 0.499, 0.4332], ["Si", 0.3739, 0.7949, 0.429], ["Si", 0.7277, 0.9197, 0.4321], ["Si", 0.5672, 0.2065, 0.4324], ["Si", 0.9193, 0.3092, 0.428], ["Si", 0.8235, 0.6136, 0.4288], ["Si", 0.1004, 0.6995, 0.4188], ["C", 0.2478, 0.2456, 0.3872], ["C", 0.3467, 0.9434, 0.3899], ["C", 0.4453, 0.651, 0.3945], ["C", 0.5402, 0.3554, 0.3946], ["C", 0.6498, 0.0589, 0.3966], ["C", 0.7522, 0.7591, 0.3948], ["C", 0.8506, 0.4543, 0.393], ["C", 0.9542, 0.1572, 0.3903], ["C", 0.0523, 0.8526, 0.387], ["C", 0.1496, 0.55, 0.3856], ["Si", 0.0981, 0.1999, 0.3525], ["Si", 0.2013, 0.8991, 0.3526], ["Si", 0.3032, 0.6014, 0.3538], ["Si", 0.4014, 0.3009, 0.3543], ["Si", 0.5024, 0.9991, 0.3566], ["Si", 0.5999, 0.7015, 0.3581], ["Si", 0.6971, 0.4016, 0.3577], ["Si", 0.7984, 0.1046, 0.3565], ["Si", 0.8975, 0.8019, 0.3544], ["Si", 0.9959, 0.4995, 0.3534], ["C", 0.15, 0.05, 0.3196], ["C", 0.45, 0.15, 0.3196], ["C", 0.35, 0.45, 0.3196], ["C", 0.65, 0.55, 0.3196], ["C", 0.55, 0.85, 0.3196], ["C", 0.85, 0.95, 0.3196], ["C", 0.75, 0.25, 0.3196], ["C", 0.05, 0.35, 0.3196], ["C", 0.95, 0.65, 0.3196], ["C", 0.25, 0.75, 0.3196], ["Si", 0.0, 0.0, 0.2841], ["Si", 0.3, 0.1, 0.2841], ["Si", 0.2, 0.4, 0.2841], ["Si", 0.5, 0.5, 0.2841], ["Si", 0.4, 0.8, 0.2841], ["Si", 0.7, 0.9, 0.2841], ["Si", 0.6, 0.2, 0.2841], ["Si", 0.9, 0.3, 0.2841], ["Si", 0.8, 0.6, 0.2841], ["Si", 0.1, 0.7, 0.2841], ["C", 0.25, 0.25, 0.2486], ["C", 0.35, 0.95, 0.2486], ["C", 0.45, 0.65, 0.2486], ["C", 0.55, 0.35, 0.2486], ["C", 0.65, 0.05, 0.2486], ["C", 0.75, 0.75, 0.2486], ["C", 0.85, 0.45, 0.2486], ["C", 0.95, 0.15, 0.2486], ["C", 0.05, 0.85, 0.2486], ["C", 0.15, 0.55, 0.2486], ["Si", 0.1, 0.2, 0.2131], ["Si", 0.2, 0.9, 0.2131], ["Si", 0.3, 0.6, 0.2131], ["Si", 0.4, 0.3, 0.2131], ["Si", 0.5, 1.0, 0.2131], ["Si", 0.6, 0.7, 0.2131], ["Si", 0.7, 0.4, 0.2131], ["Si", 0.8, 0.1, 0.2131], ["Si", 0.9, 0.8, 0.2131], ["Si", 1.0, 0.5, 0.2131], ["C", 0.15, 0.05, 0.1776], ["C", 0.45, 0.15, 0.1776], ["C", 0.35, 0.45, 0.1776], ["C", 0.65, 0.55, 0.1776], ["C", 0.55, 0.85, 0.1776], ["C", 0.85, 0.95, 0.1776], ["C", 0.75, 0.25, 0.1776], ["C", 0.05, 0.35, 0.1776], ["C", 0.95, 0.65, 0.1776], ["C", 0.25, 0.75, 0.1776], ["Si", 0.0, 0.0, 0.1421], ["Si", 0.3, 0.1, 0.1421], ["Si", 0.2, 0.4, 0.1421], ["Si", 0.5, 0.5, 0.1421], ["Si", 0.4, 0.8, 0.1421], ["Si", 0.7, 0.9, 0.1421], ["Si", 0.6, 0.2, 0.1421], ["Si", 0.9, 0.3, 0.1421], ["Si", 0.8, 0.6, 0.1421], ["Si", 0.1, 0.7, 0.1421], ["C", 0.25, 0.25, 0.1065], ["C", 0.35, 0.95, 0.1065], ["C", 0.45, 0.65, 0.1065], ["C", 0.55, 0.35, 0.1065], ["C", 0.65, 0.05, 0.1065], ["C", 0.75, 0.75, 0.1065], ["C", 0.85, 0.45, 0.1065], ["C", 0.95, 0.15, 0.1065], ["C", 0.05, 0.85, 0.1065], ["C", 0.15, 0.55, 0.1065], ["Si", 0.0974, 0.2002, 0.0718], ["Si", 0.2025, 0.897, 0.072], ["Si", 0.3031, 0.6015, 0.07], ["Si", 0.4002, 0.3031, 0.0723], ["Si", 0.4984, 0.0032, 0.0731], ["Si", 0.5957, 0.7018, 0.0697], ["Si", 0.7025, 0.4028, 0.0687], ["Si", 0.8022, 0.1007, 0.0724], ["Si", 0.8998, 0.797, 0.0724], ["Si", 0.9959, 0.4975, 0.0695], ["C", 0.1493, 0.0487, 0.0384], ["C", 0.4501, 0.1546, 0.0376], ["C", 0.351, 0.4478, 0.0344], ["C", 0.6445, 0.5548, 0.0297], ["C", 0.5452, 0.8593, 0.037], ["C", 0.8508, 0.9487, 0.0385], ["C", 0.7581, 0.2471, 0.0338], ["C", 0.0449, 0.344, 0.0317], ["C", 0.9471, 0.6498, 0.0341], ["C", 0.2558, 0.7517, 0.0328], ["Si", 0.007, 0.9768, 0.0053], ["Si", 0.2944, 0.113, 0.0058], ["Si", 0.1989, 0.3999, 0.0011], ["Si", 0.4957, 0.4785, 0.9943], ["Si", 0.3995, 0.8338, 0.9967], ["Si", 0.6946, 0.9162, 0.0053], ["Si", 0.6039, 0.1932, 0.0037], ["Si", 0.9078, 0.2635, 0.9927], ["Si", 0.7918, 0.6312, 0.9961], ["Si", 0.1027, 0.6943, 0.0008], ["Mg", 0.0407, 0.3517, 0.6872], ["Mg", 0.9951, 0.8603, 0.6718], ["O", 0.1175, 0.2233, 0.5321], ["O", 0.1439, 0.6107, 0.539], ["Mg", 0.0694, 0.639, 0.8503], ["Mg", 0.4173, 0.3101, 0.8229], ["O", 0.3172, 0.1671, 0.6367], ["O", 0.2015, 0.8696, 0.6977], ["O", 0.0745, 0.4563, 0.8791], ["O", 0.8312, 0.115, 0.5592], ["O", 0.0362, 0.6971, 0.6277], ["Mg", 0.9193, 0.5674, 0.7535], ["O", 0.4901, 0.1193, 0.5518], ["Mg", 0.6749, 0.6097, 0.834], ["Mg", 0.1975, 0.6561, 0.6831], ["O", 0.5448, 0.4549, 0.8067], ["O", 0.5939, 0.2679, 0.4796], ["O", 0.5655, 0.9139, 0.7365], ["Mg", 0.4176, 0.7956, 0.895], ["O", 0.1523, 0.5459, 0.9739], ["Mg", 0.1433, 0.5389, 0.6019], ["O", 0.2387, 0.7186, 0.8777], ["O", 0.6496, 0.0535, 0.9767], ["O", 0.3163, 0.4348, 0.4513], ["Mg", 0.4661, 0.3026, 0.53], ["Mg", 0.4005, 0.0181, 0.5997], ["O", 0.7114, 0.4378, 0.8733], ["Mg", 0.0734, 0.2994, 0.8367], ["Mg", 0.6539, 0.1451, 0.5895], ["Mg", 0.4833, 0.5862, 0.6709], ["Mg", 0.8279, 0.9382, 0.5285], ["O", 0.8397, 0.2756, 0.471], ["Mg", 0.2989, 0.7499, 0.5303], ["O", 0.564, 0.3264, 0.9736], ["O", 0.8808, 0.3043, 0.9428], ["O", 0.227, 0.7388, 0.4496], ["O", 0.4804, 0.7198, 0.5581], ["Mg", 0.0812, 0.8207, 0.7588], ["Mg", 0.751, 0.4477, 0.5975], ["Mg", 0.3679, 0.8653, 0.7376], ["O", 0.7526, 0.2672, 0.6303], ["O", 0.3259, 0.5886, 0.6322], ["O", 0.5975, 0.7808, 0.8648], ["Mg", 0.8861, 0.466, 0.9026], ["Mg", 0.9378, 0.6606, 0.5314], ["Mg", 0.7129, 0.3285, 0.6896], ["O", 0.264, 0.9297, 0.5602], ["O", 0.7176, 0.151, 0.7208], ["O", 0.8819, 0.7079, 0.863], ["O", 0.4187, 0.126, 0.4518], ["Mg", 0.4474, 0.536, 0.5814], ["O", 0.0422, 0.011, 0.631], ["O", 0.8835, 0.962, 0.4508], ["O", 0.2333, 0.3177, 0.7972], ["Mg", 0.2103, 0.1434, 0.763], ["Mg", 0.8919, 0.132, 0.755], ["O", 0.4308, 0.8317, 0.4766], ["O", 0.2073, 0.4452, 0.7039], ["Mg", 0.2192, 0.9402, 0.8504], ["O", 0.3882, 0.9977, 0.881], ["O", 0.7931, 0.8431, 0.6791], ["O", 0.3347, 0.9825, 0.9761], ["O", 0.8962, 0.2614, 0.8071], ["Mg", 0.581, 0.0029, 0.8587], ["Mg", 0.5548, 0.5468, 0.7523], ["O", 0.0685, 0.3642, 0.4495], ["Mg", 0.2593, 0.5143, 0.9038], ["Mg", 0.8507, 0.6412, 0.6678], ["Mg", 0.2888, 0.1628, 0.9025], ["Mg", 0.549, 0.1076, 0.7545], ["O", 0.7322, 0.6421, 0.7713], ["O", 0.2217, 0.9441, 0.7875], ["O", 0.6664, 0.9146, 0.4812], ["O", 0.7533, 0.6004, 0.4747], ["O", 0.3698, 0.1395, 0.7264], ["O", 0.8224, 0.5714, 0.9499], ["Mg", 0.5493, 0.403, 0.908], ["Mg", 0.7506, 0.8237, 0.7426], ["O", 0.9752, 0.6563, 0.4495], ["Mg", 0.0876, 0.8592, 0.5893], ["O", 0.2484, 0.251, 0.9744], ["O", 0.9947, 0.7034, 0.7135], ["O", 0.8992, 0.9286, 0.7752], ["O", 0.0574, 0.3427, 0.6216], ["Mg", 0.6381, 0.7796, 0.6002], ["O", 0.5189, 0.5402, 0.4803], ["O", 0.7465, 0.7896, 0.9749], ["O", 0.5851, 0.9708, 0.6216], ["O", 0.3893, 0.6547, 0.7309], ["O", 0.0895, 0.621, 0.7885], ["O", 0.0607, 0.1646, 0.7181], ["O", 0.5333, 0.416, 0.7015], ["O", 0.1513, 0.0465, 0.4504], ["Mg", 0.9242, 0.1208, 0.9063], ["O", 0.6652, 0.6037, 0.6351], ["O", 0.052, 0.8398, 0.9761], ["O", 0.315, 0.3973, 0.5587], ["O", 0.5669, 0.1618, 0.8174], ["O", 0.4659, 0.7705, 0.9551], ["O", 0.0136, 0.874, 0.5295], ["Mg", 0.1364, 0.0277, 0.5211], ["Mg", 0.1733, 0.4235, 0.5152], ["Mg", 0.1907, 0.064, 0.6758], ["Mg", 0.9291, 0.1722, 0.6161], ["Mg", 0.4957, 0.0003, 0.5037], ["Mg", 0.2372, 0.5037, 0.7635], ["O", 0.3725, 0.3374, 0.8855], ["Mg", 0.6569, 0.9891, 0.6807], ["Mg", 0.61, 0.7107, 0.509], ["O", 0.8692, 0.4533, 0.7017], ["Mg", 0.7062, 0.3144, 0.821], ["Mg", 0.212, 0.2562, 0.591], ["O", 0.7849, 0.9902, 0.8838], ["O", 0.1069, 0.1153, 0.8762], ["O", 0.4346, 0.5204, 0.9476], ["Mg", 0.7069, 0.4272, 0.5047], ["Mg", 0.3633, 0.305, 0.6883], ["O", 0.8781, 0.4572, 0.5446], ["Mg", 0.7547, 0.7843, 0.9075], ["Mg", 0.8582, 0.8859, 0.8341], ["O", 0.7639, 0.7616, 0.5509], ["O", 0.5984, 0.4126, 0.5599], ["Mg", 0.9226, 0.2657, 0.5297], ["O", 0.9634, 0.1043, 0.9741]]}, "structure_after_r2scan": {"lattice_angstrom": [[8.708, 4.354, 0.0], [-4.354, 8.708, 0.0], [0.0, 0.0, 30.649]], "sites_fractional": [["Si", 0.0092, 0.0006, 0.4216], ["Si", 0.29, 0.0964, 0.4206], ["Si", 0.1995, 0.3981, 0.4178], ["Si", 0.4695, 0.5142, 0.4355], ["Si", 0.3691, 0.8017, 0.4309], ["Si", 0.7237, 0.9077, 0.4315], ["Si", 0.5668, 0.2099, 0.4333], ["Si", 0.9243, 0.3011, 0.4273], ["Si", 0.8184, 0.6017, 0.4255], ["Si", 0.0947, 0.6943, 0.4201], ["C", 0.2477, 0.2467, 0.3864], ["C", 0.3447, 0.946, 0.3895], ["C", 0.445, 0.6576, 0.394], ["C", 0.5428, 0.3596, 0.3951], ["C", 0.6493, 0.0559, 0.3974], ["C", 0.7529, 0.7535, 0.393], ["C", 0.8546, 0.4462, 0.3913], ["C", 0.9546, 0.1516, 0.3896], ["C", 0.0511, 0.8495, 0.3878], ["C", 0.1493, 0.5486, 0.3858], ["Si", 0.0987, 0.1995, 0.3527], ["Si", 0.2003, 0.8987, 0.3533], ["Si", 0.3029, 0.6028, 0.3546], ["Si", 0.4028, 0.3024, 0.3552], ["Si", 0.5014, 0.9988, 0.3573], ["Si", 0.5987, 0.7014, 0.3579], ["Si", 0.697, 0.4002, 0.3579], ["Si", 0.7973, 0.1028, 0.357], ["Si", 0.8979, 0.8007, 0.3545], ["Si", 0.9979, 0.4977, 0.3534], ["C", 0.15, 0.05, 0.3196], ["C", 0.45, 0.15, 0.3196], ["C", 0.35, 0.45, 0.3196], ["C", 0.65, 0.55, 0.3196], ["C", 0.55, 0.85, 0.3196], ["C", 0.85, 0.95, 0.3196], ["C", 0.75, 0.25, 0.3196], ["C", 0.05, 0.35, 0.3196], ["C", 0.95, 0.65, 0.3196], ["C", 0.25, 0.75, 0.3196], ["Si", 0.0, 0.0, 0.2841], ["Si", 0.3, 0.1, 0.2841], ["Si", 0.2, 0.4, 0.2841], ["Si", 0.5, 0.5, 0.2841], ["Si", 0.4, 0.8, 0.2841], ["Si", 0.7, 0.9, 0.2841], ["Si", 0.6, 0.2, 0.2841], ["Si", 0.9, 0.3, 0.2841], ["Si", 0.8, 0.6, 0.2841], ["Si", 0.1, 0.7, 0.2841], ["C", 0.25, 0.25, 0.2486], ["C", 0.35, 0.95, 0.2486], ["C", 0.45, 0.65, 0.2486], ["C", 0.55, 0.35, 0.2486], ["C", 0.65, 0.05, 0.2486], ["C", 0.75, 0.75, 0.2486], ["C", 0.85, 0.45, 0.2486], ["C", 0.95, 0.15, 0.2486], ["C", 0.05, 0.85, 0.2486], ["C", 0.15, 0.55, 0.2486], ["Si", 0.1, 0.2, 0.2131], ["Si", 0.2, 0.9, 0.2131], ["Si", 0.3, 0.6, 0.2131], ["Si", 0.4, 0.3, 0.2131], ["Si", 0.5, 1.0, 0.2131], ["Si", 0.6, 0.7, 0.2131], ["Si", 0.7, 0.4, 0.2131], ["Si", 0.8, 0.1, 0.2131], ["Si", 0.9, 0.8, 0.2131], ["Si", 1.0, 0.5, 0.2131], ["C", 0.15, 0.05, 0.1776], ["C", 0.45, 0.15, 0.1776], ["C", 0.35, 0.45, 0.1776], ["C", 0.65, 0.55, 0.1776], ["C", 0.55, 0.85, 0.1776], ["C", 0.85, 0.95, 0.1776], ["C", 0.75, 0.25, 0.1776], ["C", 0.05, 0.35, 0.1776], ["C", 0.95, 0.65, 0.1776], ["C", 0.25, 0.75, 0.1776], ["Si", 0.0, 0.0, 0.1421], ["Si", 0.3, 0.1, 0.1421], ["Si", 0.2, 0.4, 0.1421], ["Si", 0.5, 0.5, 0.1421], ["Si", 0.4, 0.8, 0.1421], ["Si", 0.7, 0.9, 0.1421], ["Si", 0.6, 0.2, 0.1421], ["Si", 0.9, 0.3, 0.1421], ["Si", 0.8, 0.6, 0.1421], ["Si", 0.1, 0.7, 0.1421], ["C", 0.25, 0.25, 0.1065], ["C", 0.35, 0.95, 0.1065], ["C", 0.45, 0.65, 0.1065], ["C", 0.55, 0.35, 0.1065], ["C", 0.65, 0.05, 0.1065], ["C", 0.75, 0.75, 0.1065], ["C", 0.85, 0.45, 0.1065], ["C", 0.95, 0.15, 0.1065], ["C", 0.05, 0.85, 0.1065], ["C", 0.15, 0.55, 0.1065], ["Si", 0.098, 0.1997, 0.0716], ["Si", 0.2015, 0.8982, 0.0724], ["Si", 0.3035, 0.6016, 0.0696], ["Si", 0.4011, 0.3046, 0.0712], ["Si", 0.4986, 0.0032, 0.0731], ["Si", 0.5971, 0.7006, 0.0689], ["Si", 0.7026, 0.402, 0.0681], ["Si", 0.8028, 0.0987, 0.0725], ["Si", 0.8996, 0.796, 0.0721], ["Si", 0.996, 0.4975, 0.0695], ["C", 0.1511, 0.0481, 0.0383], ["C", 0.4502, 0.1533, 0.0377], ["C", 0.3544, 0.4515, 0.0324], ["C", 0.6482, 0.5531, 0.0279], ["C", 0.546, 0.8597, 0.0373], ["C", 0.8508, 0.9467, 0.0384], ["C", 0.7584, 0.2444, 0.035], ["C", 0.0449, 0.3441, 0.0327], ["C", 0.947, 0.6493, 0.0343], ["C", 0.2516, 0.7538, 0.035], ["Si", 0.0081, 0.9761, 0.0058], ["Si", 0.2958, 0.1119, 0.0048], ["Si", 0.1983, 0.4002, 0.0016], ["Si", 0.5003, 0.4828, 0.9897], ["Si", 0.3944, 0.8302, 0.0002], ["Si", 0.6954, 0.913, 0.0046], ["Si", 0.6051, 0.1903, 0.0046], ["Si", 0.9076, 0.2628, 0.9947], ["Si", 0.7967, 0.6293, 0.9945], ["Si", 0.1029, 0.6938, 0.0015], ["Mg", 0.0891, 0.3215, 0.689], ["Mg", 0.0397, 0.8178, 0.6704], ["O", 0.1607, 0.2042, 0.5313], ["O", 0.1925, 0.5824, 0.5419], ["Mg", 0.1073, 0.6, 0.8501], ["Mg", 0.4516, 0.2594, 0.8235], ["O", 0.3558, 0.1378, 0.6405], ["O", 0.2422, 0.8421, 0.6975], ["O", 0.099, 0.4191, 0.8803], ["O", 0.8828, 0.0841, 0.5574], ["O", 0.044, 0.6771, 0.6159], ["Mg", 0.9574, 0.5307, 0.7517], ["O", 0.5471, 0.0968, 0.5564], ["Mg", 0.6852, 0.5705, 0.8327], ["Mg", 0.2666, 0.6156, 0.6908], ["O", 0.5606, 0.4182, 0.8052], ["O", 0.6054, 0.2769, 0.4791], ["O", 0.6141, 0.8826, 0.7419], ["Mg", 0.4614, 0.7237, 0.9022], ["O", 0.1516, 0.5468, 0.9759], ["Mg", 0.1791, 0.5153, 0.6052], ["O", 0.2955, 0.6531, 0.871], ["O", 0.6507, 0.0519, 0.9769], ["O", 0.3229, 0.43, 0.4515], ["Mg", 0.518, 0.2814, 0.5371], ["Mg", 0.448, 0.9949, 0.6055], ["O", 0.7419, 0.4103, 0.8717], ["Mg", 0.0943, 0.2536, 0.8399], ["Mg", 0.712, 0.0947, 0.5915], ["Mg", 0.5321, 0.5535, 0.6669], ["Mg", 0.8821, 0.9102, 0.5236], ["O", 0.8568, 0.2534, 0.4717], ["Mg", 0.3125, 0.7394, 0.5241], ["O", 0.5685, 0.3229, 0.9748], ["O", 0.8753, 0.3046, 0.9455], ["O", 0.2266, 0.726, 0.4492], ["O", 0.5123, 0.7386, 0.556], ["Mg", 0.122, 0.7804, 0.7569], ["Mg", 0.7741, 0.4282, 0.5944], ["Mg", 0.4163, 0.8383, 0.7357], ["O", 0.789, 0.2463, 0.6254], ["O", 0.3612, 0.5693, 0.6322], ["O", 0.6367, 0.7328, 0.8701], ["Mg", 0.9117, 0.4527, 0.9041], ["Mg", 0.9864, 0.6379, 0.5475], ["Mg", 0.7558, 0.2924, 0.6873], ["O", 0.3066, 0.9278, 0.5636], ["O", 0.7617, 0.1175, 0.7198], ["O", 0.9585, 0.7154, 0.8678], ["O", 0.4175, 0.1428, 0.4505], ["Mg", 0.46, 0.5412, 0.5753], ["O", 0.072, 0.9873, 0.6337], ["O", 0.8798, 0.9556, 0.4523], ["O", 0.2606, 0.2622, 0.8034], ["Mg", 0.2503, 0.0947, 0.7655], ["Mg", 0.9336, 0.0957, 0.7545], ["O", 0.3865, 0.8798, 0.4771], ["O", 0.261, 0.4047, 0.7085], ["Mg", 0.2905, 0.8431, 0.8453], ["O", 0.4219, 0.9357, 0.8814], ["O", 0.8431, 0.7997, 0.6871], ["O", 0.34, 0.9786, 0.9755], ["O", 0.9242, 0.2168, 0.8082], ["Mg", 0.6169, 0.9566, 0.8602], ["Mg", 0.5894, 0.5092, 0.7497], ["O", 0.0714, 0.3592, 0.4487], ["Mg", 0.2976, 0.4553, 0.8962], ["Mg", 0.8904, 0.6049, 0.6669], ["Mg", 0.3114, 0.0985, 0.8972], ["Mg", 0.5978, 0.075, 0.7567], ["O", 0.7701, 0.5967, 0.7731], ["O", 0.2677, 0.8937, 0.7865], ["O", 0.656, 0.8698, 0.4774], ["O", 0.7229, 0.5548, 0.4642], ["O", 0.4168, 0.1072, 0.7322], ["O", 0.8419, 0.5787, 0.9475], ["Mg", 0.582, 0.3617, 0.908], ["Mg", 0.7905, 0.7868, 0.7502], ["O", 0.9629, 0.6515, 0.4491], ["Mg", 0.1289, 0.8557, 0.5889], ["O", 0.2479, 0.2522, 0.9763], ["O", 0.059, 0.651, 0.7088], ["O", 0.9488, 0.8937, 0.7776], ["O", 0.1041, 0.3176, 0.6235], ["Mg", 0.6825, 0.7562, 0.5986], ["O", 0.4766, 0.6006, 0.4801], ["O", 0.7436, 0.785, 0.9744], ["O", 0.6356, 0.9377, 0.6259], ["O", 0.45, 0.6358, 0.7232], ["O", 0.1233, 0.5726, 0.7886], ["O", 0.1051, 0.1353, 0.7208], ["O", 0.5787, 0.3822, 0.6985], ["O", 0.1498, 0.0485, 0.4493], ["Mg", 0.9348, 0.1089, 0.9096], ["O", 0.7083, 0.5824, 0.6331], ["O", 0.0529, 0.8392, 0.9766], ["O", 0.3604, 0.3678, 0.5618], ["O", 0.6058, 0.123, 0.8202], ["O", 0.4474, 0.7321, 0.9642], ["O", 0.0709, 0.8507, 0.5271], ["Mg", 0.1923, 0.0103, 0.517], ["Mg", 0.2263, 0.4, 0.5165], ["Mg", 0.2213, 0.0342, 0.6766], ["Mg", 0.9733, 0.1555, 0.6152], ["Mg", 0.5161, 0.9447, 0.5185], ["Mg", 0.2579, 0.4362, 0.77], ["O", 0.4088, 0.2772, 0.8869], ["Mg", 0.7091, 0.9457, 0.6851], ["Mg", 0.6432, 0.6742, 0.5111], ["O", 0.9106, 0.4158, 0.7007], ["Mg", 0.7402, 0.2789, 0.8213], ["Mg", 0.2563, 0.2273, 0.5924], ["O", 0.8115, 0.9673, 0.8862], ["O", 0.1138, 0.0855, 0.8799], ["O", 0.4622, 0.5043, 0.9379], ["Mg", 0.752, 0.4013, 0.5033], ["Mg", 0.4108, 0.2658, 0.6916], ["O", 0.9124, 0.4325, 0.5445], ["Mg", 0.8053, 0.7602, 0.9062], ["Mg", 0.9428, 0.8975, 0.8407], ["O", 0.8043, 0.7406, 0.5469], ["O", 0.6273, 0.4454, 0.5514], ["Mg", 0.966, 0.2422, 0.5273], ["O", 0.965, 0.1056, 0.9757]]}, "definitions": "The barrier for holes is the channel's valence edge less the insulator's, and that for electrons is the insulator's conduction edge less the channel's. By our own rule, the glass's valence edge passes over one filled level for every 20 anions, which in oxides usually puts it 0.2 to 0.7 eV under the highest, and with nitrogen can put it further. Its conduction edge passes over up to as many empty levels that are spread over fewer than ten atoms.", "run_times": ["r²SCAN and HSE06 on the channel's crystal in our DFT code (8 atoms): 9 s on 16 vCPUs (AMD EPYC).", "melt, quench and vibrations of the glass with PET-MAD, 6 runs (132 atoms): 2,167 to 2,276 s each on 4 vCPUs (AMD EPYC).", "r²SCAN relaxation of the glass in our DFT code, 6 runs (132 atoms): 111 to 925 s each on 16 vCPUs (AMD EPYC, Intel Xeon).", "levels of the glass in our DFT code, once with HSE06 and twice with dielectric-dependent PBE0, 6 runs (132 atoms): 323 to 548 s each on 16 vCPUs (AMD EPYC).", "melt and quench of the insulator on the channel with PET-MAD, 10 runs (254 atoms): 900 to 1,434 s each on 16 vCPUs (AMD EPYC, Intel Xeon).", "r²SCAN relaxation of the stack in our DFT code, 10 runs (254 atoms): 75 to 150 s each on 16 vCPUs (AMD EPYC, Intel Xeon)."]}